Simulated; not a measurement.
{"formula": "Rb2PdSe2", "space_group": "Immm", "property": "orbital make-up of the electronic states", "method": {"name": "r²SCAN+rVV10, with Löwdin's projections of the states", "program": "our DFT code", "known_error": "In our tests on 61 crystals, our DFT code and VASP agreed within 0.05 eV on a centre and 1 point on a share nine times in ten, but another choice of orbitals often changes a share by 10 to 60% of itself, and typically moves a centre by 0.1 eV, or by 0.3 for an early metal's d and 0.7 for a metal's p."}, "notes": ["Our DFT code projects the states on free atoms' orbitals, made orthogonal by Löwdin's method, and our own script averages over energy, so counts and shares are approximate.", "A shell's centre is the mean energy of the middle 80% of its filled states, over all its element's atoms, and its marks are the means around their 10% and 90% points. Its count includes its share of the bonds, so a formally empty shell has one too.", "Energies are from the valence-band top, and states are counted down to −12 eV, or −17 for Rb 4p and Se 4p. A shell may have gaps between its marks, so its centre is a mean and needn't be a level. Weight in a distant band can pull a mark far out, and the centre too.", "The shares of the highest filled and the lowest empty state are means over any states that are degenerate with them. Those within 0.3 eV can differ, since a flatter band nearby can outweigh that state.", "The rest of the states lies in shells that aren't named, such as most elements' outer s, or in no orbital, as between the atoms. Most metals' empty p shells aren't projected on, so their neighbours' counts and shares take in part of that weight.", "These states are calculated without spin–orbit coupling, which would split Rb 4p and Se 4p.", "The remaining notes are on the crystal's structure and ground state.", "The gap in r²SCAN+rVV10 is typically 20 to 30% too narrow, by our tests."], "caution": "The crystal's structure or ground state is in some doubt; see the notes after the results.", "values": {"filled_shells": {"Rb 4p": {"electrons_per_atom": 6.0, "centre_eV": -11.15, "lower_mark_eV": -11.6, "upper_mark_eV": -10.9}, "Pd 4d": {"electrons_per_atom": 9.1, "centre_eV": -2.24, "lower_mark_eV": -4.1, "upper_mark_eV": -0.7}, "Se 4p": {"electrons_per_atom": 4.9, "centre_eV": -2.06, "lower_mark_eV": -4.2, "upper_mark_eV": -0.4}}, "shares_within_0.3_eV_of_the_valence_band_top_percent": {"Se 4p": 57, "Pd 4d": 38, "the rest": 5}, "shares_within_0.3_eV_of_the_conduction_band_bottom_percent": {"Se 4p": 48, "Pd 4d": 34, "the rest": 18}, "shares_of_the_highest_filled_state_percent": {"Se 4p": 60, "Pd 4d": 36, "the rest": 3}, "shares_of_the_lowest_empty_state_percent": {"Se 4p": 43, "Pd 4d": 35, "the rest": 22}}, "structure": {"cell": {"a": 3.786, "b": 7.589, "c": 10.032}, "sites": [["Rb", "4i", 0, 0, 0.3054], ["Pd", "2b", 0, 0.5, 0.5], ["Se", "4g", 0, 0.2147, 0]], "relaxed_in": "r²SCAN+rVV10", "starting_structure": "a calculated one from the Materials Project"}, "ground_state": {"method": "r²SCAN+rVV10", "program": "our DFT code", "energy_above_hull_meV_per_atom": 0, "magnetic_order": "none"}, "notes_on_the_results": {"notes": ["The highest energy at which Rb 4p holds most of the states is −10.81 eV, and the next band begins 6.10 eV above that.", "The remaining notes are on the crystal's structure and ground state.", "Learned potentials relaxed some other structures of this formula and put them higher, and DFT didn't calculate them, so one may still be lower."]}, "run_times": {"this_property": ["Our DFT code, r²SCAN+rVV10 single point with density of states (5 atoms, 8×8×8 k-mesh, 16×16×16 k-mesh for the density of states): 23 s on 16 vCPUs (AMD EPYC)."]}}